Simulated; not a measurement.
{"material": "amorphous SiO₂/largely crystalline HfO₂ with an oxide layer of 75% Dy and 25% Zr", "family": "dipole layers between amorphous silica and largely crystalline hafnia", "design": {"dopant": "Dy", "codopant": "Zr", "share": 25}, "added_cations_1e14_per_cm2": {"Dy": 5.44, "Zr": 1.81}, "method": "Learned potentials made this structure. NEP89 quenched the two films, and PET-MAD relaxed them, and then, with every mass set to 25 u, melted the middle of the stack at 5000 K, held it at 3200 K for 4.5 ps, cooled it to 1400 K in 9 ps and then to 100 K, and relaxed it. r²SCAN in our DFT code at 500 eV (PAW, Γ point, dipole correction) then relaxed it for up to 12 steps, towards 0.12 eV/Å. Atoms tagged 0 stayed where the potentials put them, and those tagged 2 moved as one body. The undoped stacks' and crystalline oxides' values were calculated beforehand in our DFT code, with the same PAW files. A threshold shift is the vacuum step of a blank, which is the same stack with a layer of HfO₂, less this stack's. The learned potential is poor for open 4f shells, so it melted Y in place of Dy, and only the DFT relaxation tells the two apart. There Dy is trivalent, with its 4f electrons held in the core, so their levels are left out of the gap.", "check_against_measurements": "This method missed its check: for six elements, differences between mean shifts were 0.32 V off, where 0.25 was allowed and predicting no change gives 0.44. That supports a large change's direction, and not its size. The other quantities are unchecked. Measured with Dy alone, in other stacks: about −0.25 V from a 1 nm cap, of which an unknown share reached the interface (Van Elshocht et al., Journal of Vacuum Science and Technology B 27, 209, 2009). No measured shift was compared for Zr.", "limits": "There is no silicon channel, gate metal or fixed charge, and the layer was put at the interface by hand. The potentials have no explicit long-range electrostatics. PET-MAD's energies favour large dipoles more than r²SCAN's do, so it probably exaggerates differences between layers. The slab's free faces can set its gap. The melt's height is fixed by an assumed volume for each oxide, which the added thickness mostly repeats.", "note": "This is one small glass. Its step scatters from glass to glass by 0.6 to 1.2 V, depending on the layer, so only the mean of many is a prediction. A state's shares are as our DFT code divides it among the atoms, and another division would give other shares.", "caution": "Some of these results are doubtful; see the notes after them.", "zero_of_the_shifts": "The blank only adds HfO₂ to HfO₂, which should shift nothing, yet its vacuum step lies 0.26 ± 0.05 V from that of the stack with no layer, for an unknown cause. So the zero of these shifts is unsure by about that much, and those from the blank were mostly more negative than the measured ones.", "threshold_shift_of_all_cells_V": {"mean": -0.361, "standard_error": 0.074, "cells": 127, "mean_from_the_stack_with_no_layer": -0.1}, "r2SCAN": {"vacuum_step_hafnia_less_silica_eV": -1.705, "slab_gap_eV": 4.213, "highest_filled_state_shares": {"O": 0.95, "Si": 0.03, "Hf": 0.0, "Dy": 0.02, "Zr": 0.0}, "lowest_empty_state_shares": {"O": 0.45, "Si": 0.03, "Hf": 0.21, "Dy": 0.09, "Zr": 0.22}, "threshold_shift_V": 0.204, "largest_force_left_eV_per_angstrom": 0.097, "dopants": {"Dy": {"effective_coordination_number": 5.79, "oxygen_bond_angstrom": 2.277, "share_of_its_oxygens_on_Si": 0.38, "share_of_its_oxygens_on_Hf": 0.55}, "Zr": {"effective_coordination_number": 4.58, "oxygen_bond_angstrom": 2.039, "share_of_its_oxygens_on_Si": 0.4, "share_of_its_oxygens_on_Hf": 0.3}}, "Si_O_Si_bridges": 43, "oxygens_on_one_Si": 10, "O_O_bonds": 0}, "structure_from_the_learned_potentials": {"cell_angstrom": [10.5, 10.5, 29.0], "elements": "O Si O O O O Si O O O Si O O O Si O O Si O Si O Si O O O Si O Si Si O Si Si O O O O Si O O O O O Si O O O O O Si Si Si Si O O O O O O O O Si O O Si Si Si O O Si O Si O O Hf O Hf Hf Hf Hf O Hf O Hf Hf O O Hf O Hf O Hf O Hf O O Hf O O O Hf O Hf O O O O O O O O O O Hf O O O O O O O O O O O Hf Hf Hf O Hf O O Hf O O O O Hf O Hf O Hf O O O O Dy Dy Dy O Dy O O O O Dy Dy O O O O Zr O O O Zr", "tags": "010100001001101001000101011101000010001111011110110101011011111010010011112211221221121212112222111112212221122121222111122212211112121112222121111111111111111111111", "positions_angstrom": [[2.121, 7.28, 5.18], [4.547, 9.676, 10.468], [10.264, 1.556, 7.915], [4.985, 0.333, 14.206], [2.691, 8.242, 7.669], [8.355, 8.876, 6.734], [4.831, 10.38, 6.063], [0.05, 10.174, 5.954], [4.065, 9.604, 12.021], [6.27, 8.581, 8.302], [0.687, 0.964, 6.691], [0.933, 7.812, 15.122], [1.455, 2.438, 9.791], [10.127, 7.461, 5.551], [0.271, 7.899, 11.196], [0.096, 8.623, 7.966], [5.405, 4.219, 6.329], [5.73, 7.26, 9.316], [1.073, 3.748, 7.519], [0.381, 2.865, 8.674], [3.674, 9.359, 5.485], [8.853, 2.932, 10.916], [3.021, 3.514, 5.656], [9.288, 8.386, 10.849], [0.8, 4.905, 5.196], [6.915, 0.613, 11.51], [8.052, 1.517, 10.782], [3.468, 3.998, 12.892], [0.868, 6.426, 5.763], [5.66, 1.586, 11.978], [1.425, 3.586, 5.944], [3.498, 0.993, 8.286], [4.831, 1.484, 5.589], [4.603, 10.494, 7.656], [6.15, 10.081, 10.544], [6.742, 6.724, 6.572], [9.913, 8.779, 6.504], [4.023, 2.496, 7.888], [3.606, 0.38, 9.813], [2.312, 3.641, 11.832], [10.465, 0.498, 13.857], [7.724, 3.913, 11.668], [6.857, 8.356, 6.816], [6.37, 2.919, 13.913], [10.476, 6.588, 12.173], [9.538, 3.448, 9.511], [6.707, 6.857, 10.504], [1.055, 6.288, 7.382], [5.191, 1.785, 13.508], [6.492, 4.2, 12.744], [1.317, 7.613, 8.272], [1.191, 10.378, 13.014], [0.813, 2.128, 5.541], [1.037, 9.057, 12.1], [2.126, 0.716, 7.434], [6.566, 8.271, 13.917], [1.734, 1.083, 12.05], [6.137, 9.443, 5.82], [7.559, 10.458, 12.864], [1.243, 7.472, 9.907], [3.967, 9.627, 13.604], [10.216, 2.739, 11.829], [3.808, 2.62, 13.78], [5.452, 5.758, 6.943], [7.712, 9.404, 14.124], [3.242, 7.932, 6.151], [4.287, 6.706, 6.336], [4.45, 8.144, 9.911], [4.372, 2.923, 6.345], [5.309, 5.519, 8.549], [1.29, 2.465, 11.4], [6.859, 5.511, 13.585], [9.962, 4.052, 14.292], [0.864, 5.84, 18.154], [2.754, 3.486, 21.799], [4.504, 4.9, 22.285], [8.262, 5.987, 18.163], [9.754, 3.083, 19.574], [4.504, 10.147, 22.299], [6.258, 6.012, 22.005], [6.151, 8.82, 19.718], [9.752, 3.482, 21.803], [1.004, 4.897, 22.285], [2.818, 8.845, 19.634], [1.146, 2.283, 16.053], [2.753, 0.76, 22.003], [9.697, 8.851, 19.639], [4.502, 8.773, 23.77], [1.288, 1.096, 17.698], [8.0, 3.524, 23.758], [4.654, 0.931, 18.332], [4.568, 7.512, 16.73], [9.754, 2.231, 23.387], [2.753, 8.734, 21.815], [4.5, 3.528, 23.756], [1.005, 10.146, 22.299], [9.698, 4.42, 18.09], [7.973, 9.698, 20.25], [1.293, 5.315, 16.27], [9.801, 8.667, 15.985], [6.894, 7.167, 18.984], [8.006, 4.898, 22.288], [1.003, 6.332, 23.816], [7.842, 2.059, 19.339], [4.504, 1.089, 23.815], [6.251, 3.488, 21.801], [6.251, 8.735, 21.815], [1.049, 4.705, 20.04], [8.089, 4.591, 20.177], [1.004, 1.088, 23.817], [1.006, 3.526, 23.756], [0.777, 9.958, 16.618], [2.754, 7.479, 23.394], [4.59, 4.697, 20.17], [8.009, 6.332, 23.819], [9.754, 0.755, 22.008], [6.256, 0.76, 22.005], [9.784, 6.922, 19.35], [2.854, 4.87, 18.172], [4.653, 2.224, 19.806], [0.971, 9.748, 20.068], [9.755, 6.01, 22.001], [9.752, 8.731, 21.814], [4.504, 6.333, 23.814], [6.396, 3.389, 19.748], [8.002, 10.145, 22.301], [6.254, 2.236, 23.386], [4.864, 4.891, 15.811], [2.841, 3.466, 19.643], [1.21, 2.192, 19.536], [2.463, 10.14, 14.065], [2.755, 2.236, 23.384], [4.469, 10.109, 20.134], [2.752, 6.012, 22.0], [1.913, 7.608, 18.289], [3.116, 2.258, 17.739], [7.936, 0.79, 17.512], [8.004, 1.086, 23.82], [9.755, 7.478, 23.394], [1.004, 8.773, 23.77], [6.256, 7.481, 23.396], [6.248, 10.12, 18.168], [7.999, 8.772, 23.772], [4.402, 7.631, 19.702], [6.032, 1.977, 17.233], [2.601, 8.591, 16.176], [0.698, 5.863, 14.161], [6.789, 3.818, 16.054], [4.036, 8.23, 14.383], [8.104, 7.146, 12.099], [9.003, 9.444, 17.846], [4.929, 4.35, 12.227], [9.84, 1.46, 18.14], [9.671, 6.882, 16.9], [4.832, 6.027, 18.315], [2.868, 3.903, 16.085], [7.972, 10.053, 15.598], [9.032, 8.432, 14.018], [2.782, 5.003, 13.934], [3.018, 10.151, 17.974], [10.027, 2.252, 14.882], [6.572, 4.557, 18.13], [7.162, 6.197, 16.326], [8.393, 2.201, 16.025], [5.615, 6.821, 15.181]]}, "structure_after_r2SCAN": {"cell_angstrom": [10.5, 10.5, 29.0], "elements": "O Si O O O O Si O O O Si O O O Si O O Si O Si O Si O O O Si O Si Si O Si Si O O O O Si O O O O O Si O O O O O Si Si Si Si O O O O O O O O Si O O Si Si Si O O Si O Si O O Hf O Hf Hf Hf Hf O Hf O Hf Hf O O Hf O Hf O Hf O Hf O O Hf O O O Hf O Hf O O O O O O O O O O Hf O O O O O O O O O O O Hf Hf Hf O Hf O O Hf O O O O Hf O Hf O Hf O O O O Dy Dy Dy O Dy O O O O Dy Dy O O O O Zr O O O Zr", "tags": "010100001001101001000101011101000010001111011110110101011011111010010011112211221221121212112222111112212221122121222111122212211112121112222121111111111111111111111", "positions_angstrom": [[2.121, 7.28, 5.18], [4.672, 9.722, 10.374], [10.264, 1.556, 7.915], [5.241, 0.45, 14.12], [2.691, 8.242, 7.669], [8.355, 8.876, 6.734], [4.831, 10.38, 6.063], [0.05, 10.174, 5.954], [4.291, 9.725, 11.943], [6.27, 8.581, 8.302], [0.687, 0.964, 6.691], [1.291, 8.105, 14.823], [1.468, 2.366, 9.751], [10.127, 7.461, 5.551], [0.408, 7.981, 11.164], [0.096, 8.623, 7.966], [5.405, 4.219, 6.329], [5.768, 7.245, 9.309], [1.073, 3.748, 7.519], [0.381, 2.865, 8.674], [3.674, 9.359, 5.485], [8.976, 2.989, 10.877], [3.021, 3.514, 5.656], [9.446, 8.507, 10.794], [0.8, 4.905, 5.196], [7.052, 0.69, 11.34], [8.182, 1.603, 10.619], [3.633, 4.07, 12.708], [0.868, 6.426, 5.763], [5.817, 1.669, 11.84], [1.425, 3.586, 5.944], [3.498, 0.993, 8.286], [4.831, 1.484, 5.589], [4.603, 10.494, 7.656], [6.269, 10.17, 10.376], [6.742, 6.724, 6.572], [9.913, 8.779, 6.504], [4.023, 2.496, 7.888], [3.645, 0.396, 9.803], [2.461, 3.658, 11.683], [10.716, 0.427, 13.945], [7.88, 3.995, 11.574], [6.857, 8.356, 6.816], [6.56, 3.025, 13.761], [10.583, 6.663, 12.1], [9.639, 3.558, 9.504], [6.809, 6.857, 10.445], [1.055, 6.288, 7.382], [5.394, 1.885, 13.378], [6.633, 4.296, 12.599], [1.317, 7.613, 8.272], [1.423, 10.379, 13.016], [0.813, 2.128, 5.541], [1.252, 9.107, 12.04], [2.126, 0.716, 7.434], [6.862, 8.39, 13.646], [1.864, 1.152, 12.087], [6.137, 9.443, 5.82], [7.771, 10.596, 12.676], [1.341, 7.491, 9.887], [4.242, 9.737, 13.51], [10.326, 2.749, 11.832], [4.01, 2.724, 13.637], [5.452, 5.758, 6.943], [7.996, 9.537, 13.914], [3.242, 7.932, 6.151], [4.287, 6.706, 6.336], [4.521, 8.154, 9.932], [4.372, 2.923, 6.345], [5.309, 5.519, 8.549], [1.406, 2.476, 11.353], [7.036, 5.585, 13.453], [10.185, 4.275, 14.209], [1.357, 6.057, 17.991], [3.288, 3.717, 21.52], [5.038, 5.132, 22.006], [8.742, 6.225, 17.825], [10.211, 3.304, 19.309], [5.038, 10.379, 22.02], [6.792, 6.244, 21.726], [6.671, 9.027, 19.445], [10.287, 3.714, 21.524], [1.538, 5.129, 22.006], [3.351, 9.08, 19.385], [1.528, 2.491, 15.81], [3.288, 0.992, 21.724], [10.224, 9.103, 19.341], [5.037, 9.005, 23.492], [1.746, 1.295, 17.458], [8.534, 3.756, 23.479], [5.125, 1.148, 18.069], [5.005, 7.73, 16.546], [10.289, 2.463, 23.108], [3.287, 8.965, 21.536], [5.034, 3.76, 23.477], [1.539, 10.377, 22.02], [10.204, 4.657, 17.835], [8.501, 9.926, 19.968], [1.803, 5.642, 16.093], [10.188, 8.954, 15.691], [7.39, 7.379, 18.693], [8.54, 5.129, 22.01], [1.537, 6.563, 23.537], [8.328, 2.262, 19.104], [5.038, 1.32, 23.536], [6.785, 3.719, 21.522], [6.785, 8.967, 21.536], [1.575, 4.961, 19.811], [8.596, 4.786, 19.911], [1.538, 1.319, 23.538], [1.541, 3.758, 23.477], [1.224, 10.112, 16.51], [3.288, 7.71, 23.116], [5.119, 4.914, 19.899], [8.543, 6.563, 23.54], [10.288, 0.986, 21.729], [6.79, 0.992, 21.726], [10.271, 7.175, 19.037], [3.346, 5.072, 17.944], [5.137, 2.442, 19.549], [1.494, 10.014, 19.79], [10.289, 6.242, 21.722], [10.286, 8.963, 21.535], [5.038, 6.564, 23.536], [6.889, 3.606, 19.47], [8.536, 10.377, 22.022], [6.788, 2.467, 23.107], [5.247, 5.082, 15.642], [3.349, 3.665, 19.382], [1.68, 2.456, 19.267], [2.757, 10.236, 13.997], [3.289, 2.468, 23.106], [4.991, 10.341, 19.868], [3.287, 6.244, 21.721], [2.388, 7.818, 18.115], [3.576, 2.456, 17.48], [8.375, 0.993, 17.291], [8.538, 1.318, 23.542], [10.29, 7.71, 23.116], [1.538, 9.005, 23.492], [6.79, 7.712, 23.117], [6.718, 10.339, 17.916], [8.533, 9.004, 23.493], [4.921, 7.857, 19.442], [6.496, 2.232, 17.028], [2.958, 8.703, 16.034], [0.932, 6.082, 14.085], [7.231, 4.05, 15.766], [4.346, 8.316, 14.221], [8.267, 7.218, 12.001], [9.43, 9.665, 17.575], [5.093, 4.43, 12.044], [10.303, 1.665, 17.892], [10.079, 7.125, 16.545], [5.342, 6.218, 18.062], [3.268, 4.111, 15.866], [8.243, 10.208, 15.372], [9.297, 8.556, 13.805], [2.979, 5.107, 13.73], [3.521, 10.341, 17.708], [10.395, 2.432, 14.658], [7.1, 4.766, 17.851], [7.568, 6.395, 16.044], [8.799, 2.36, 15.787], [5.95, 6.994, 14.971]]}, "notes_on_the_results": {"known_limit": "Where our DFT code holds a lanthanide's 4f shell in the core, it uses pslibrary's PAW files with an added f projector. That projector was set by agreement with VASP, so a repeat in VASP isn't wholly independent. "}, "run_times": ["melt and quench of 2 cells with the learned potential PET-MAD, 64 runs (165 atoms): 3,005 to 5,240 s each on 4 vCPUs (AMD EPYC).", "r²SCAN relaxation in our DFT code, 128 runs (165 atoms): 149 to 958 s each on 16 vCPUs (AMD EPYC, Intel Xeon).", "HSE06 single point in our DFT code, 4 runs (165 atoms): 611 to 1,019 s each on 16 vCPUs (AMD EPYC, Intel Xeon)."]}